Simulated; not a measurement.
{"material": "amorphous SiO₂/largely crystalline HfO₂ with an oxide layer of 50% In and 50% Nb, at 10.9×10¹⁴ cations/cm²", "family": "thinner and thicker dipole layers between amorphous silica and largely crystalline hafnia", "design": {"dopant": "Nb", "codopant": "In", "share": 50, "cations": 12}, "added_cations_1e14_per_cm2": {"In": 5.44, "Nb": 5.44}, "method": "Learned potentials made this structure. NEP89 quenched the two films, and PET-MAD relaxed them, and then, with every mass set to 25 u, melted the middle of the stack at 5000 K, held it at 3200 K for 4.5 ps, cooled it to 1400 K in 9 ps and then to 100 K, and relaxed it. r²SCAN at 500 eV (PAW, Γ point, dipole correction) then relaxed it for up to 12 steps, towards 0.12 eV/Å. Atoms tagged 0 stayed where the potentials put them, and those tagged 2 moved as one body. The undoped stacks' and crystalline oxides' values were calculated beforehand in the DFT code, with the same PAW files. A threshold shift is the vacuum step of a blank, which is the same stack with a layer of HfO₂, less this stack's. The blank's layer has as many cations as this one. What HSE06 adds to the blank is taken from a blank with eight. No cell was tested for whether bonds still join the silica to the hafnia.", "check_against_measurements": "At this dose the method failed its check. With La, Al and Y, mean shifts from the blank were 0.37 V off, where predicting no shift gives 0.29, though the three came out in the measured order. From the stack with no layer, which wasn't the check's zero, they were 0.20 V off. The measured values were interpolated or scaled from other doses, and the other elements and quantities are unchecked at this one. No measured shift was compared for In. No measured shift was compared for Nb.", "limits": "There is no silicon channel, gate metal or fixed charge, and the layer was put at the interface by hand. The potentials have no explicit long-range electrostatics. PET-MAD's energies favour large dipoles more than r²SCAN's do, so it probably exaggerates differences between layers. The slab's free faces can set its gap. The melt's height is fixed by an assumed volume for each oxide, which the added thickness mostly repeats.", "note": "This is one small glass. Its step scatters from glass to glass by 0.6 to 1.2 V, depending on the layer, so only the mean of many is a prediction. A state's shares are as the DFT code divides it among the atoms, and another division would give other shares.", "zero_of_the_shifts": "The blank only adds HfO₂ to HfO₂, which should shift nothing, yet its vacuum step lies 0.41 ± 0.05 V from that of the stack with no layer, for an unknown cause. So the zero of these shifts is unsure by about that much, and those from the blank were mostly more negative than the measured ones. This layer's mean shift is negative from the blank and positive from the stack with no layer, so the calculation doesn't show which way it moves a threshold.", "threshold_shift_of_all_cells_V": {"mean": -0.185, "standard_error": 0.071, "cells": 127, "mean_from_the_stack_with_no_layer": 0.226}, "r2SCAN": {"vacuum_step_hafnia_less_silica_eV": -1.312, "slab_gap_eV": 3.34, "highest_filled_state_shares": {"Si": 0.0, "O": 0.95, "Hf": 0.05, "Nb": 0.0, "In": 0.0}, "lowest_empty_state_shares": {"Si": 0.0, "O": 0.3, "Hf": 0.05, "Nb": 0.65, "In": 0.0}, "threshold_shift_V": -1.249, "largest_force_left_eV_per_angstrom": 0.179, "dopants": {"In": {"effective_coordination_number": 4.9, "oxygen_bond_angstrom": 2.14, "share_of_its_oxygens_on_Si": 0.58, "share_of_its_oxygens_on_Hf": 0.23}, "Nb": {"effective_coordination_number": 4.69, "oxygen_bond_angstrom": 1.936, "share_of_its_oxygens_on_Si": 0.17, "share_of_its_oxygens_on_Hf": 0.63}}, "Si_O_Si_bridges": 40, "oxygens_on_one_Si": 16, "O_O_bonds": 0}, "structure_from_the_learned_potentials": {"cell_angstrom": [10.5, 10.5, 30.0], "elements": "Si O O O O O Si Si Si O O Si O O O O Si O Si O O Si Si O O O Si O O Si O O Si Si O Si O Si O O Si Si Si O O O O O Si O O O O O O O O O Si O O O Si O Si O Si O O O Si O Hf Hf Hf O O O O O O O O O O O O Hf Hf Hf O O Hf Hf Hf O Hf Hf O Hf Hf O O O O O Hf O O O Hf Hf O Hf O O O Hf O Hf O O O O O O O O Hf O O O O O O Hf Hf Hf O Hf O O O O Nb O O O Nb O O O Nb O In O O Nb In O O O O In O Nb O In O O Nb O O O In O O O In O", "tags": "111000101110100101011000000101000111100011001001010100101011011010010101222211222112211111121122212121211122111121112212211112222212212122211122111111111111111111111111111111111111", "positions_angstrom": [[1.057, 6.474, 12.596], [9.285, 5.067, 9.58], [3.666, 9.62, 11.465], [1.648, 9.165, 5.42], [3.771, 7.743, 5.042], [7.476, 1.032, 5.683], [8.754, 6.831, 14.218], [8.667, 5.42, 8.096], [3.921, 6.101, 13.427], [8.692, 5.606, 15.298], [6.207, 4.073, 10.548], [5.131, 8.196, 5.829], [1.118, 3.393, 14.849], [7.151, 5.95, 7.976], [3.136, 3.356, 6.985], [6.832, 9.78, 12.591], [9.757, 3.975, 6.074], [10.332, 6.968, 13.599], [4.71, 3.02, 6.957], [5.576, 1.19, 10.431], [1.465, 4.296, 9.211], [0.182, 9.459, 6.036], [2.316, 7.725, 5.738], [6.136, 0.165, 7.705], [9.752, 8.157, 5.699], [8.655, 4.036, 7.262], [6.038, 0.501, 6.146], [1.834, 1.013, 15.085], [9.465, 2.635, 5.269], [0.17, 4.443, 10.244], [4.958, 1.707, 6.019], [1.26, 6.576, 5.319], [10.224, 6.617, 5.884], [3.286, 8.086, 11.276], [3.121, 8.133, 16.812], [6.078, 2.713, 9.784], [8.352, 5.134, 17.928], [5.891, 5.716, 6.987], [1.317, 1.88, 8.287], [0.708, 3.971, 6.791], [6.684, 0.504, 9.218], [8.424, 4.47, 16.45], [0.189, 0.71, 8.446], [9.818, 6.382, 7.455], [7.416, 1.978, 9.182], [0.458, 9.828, 7.612], [9.933, 0.17, 5.32], [3.813, 2.548, 14.114], [9.016, 1.282, 6.036], [7.78, 6.612, 12.96], [6.062, 6.858, 5.813], [10.472, 0.46, 9.99], [9.345, 1.273, 7.657], [4.539, 5.926, 7.879], [3.472, 7.625, 9.714], [2.402, 7.455, 7.349], [9.274, 9.022, 11.975], [9.585, 5.311, 5.146], [10.193, 1.417, 11.299], [2.309, 5.787, 13.39], [4.741, 8.423, 7.4], [4.243, 7.055, 12.125], [2.498, 2.513, 14.995], [5.104, 2.772, 8.502], [8.095, 10.006, 11.546], [5.697, 9.625, 5.323], [1.774, 3.389, 7.856], [0.538, 5.462, 11.452], [5.662, 4.224, 6.388], [1.044, 9.634, 18.909], [3.788, 7.325, 8.155], [7.453, 9.827, 10.01], [4.436, 4.417, 24.518], [7.936, 9.669, 24.536], [6.185, 1.752, 23.421], [7.936, 0.637, 23.144], [6.153, 7.339, 17.276], [4.146, 9.922, 14.44], [6.187, 8.375, 24.905], [4.437, 3.164, 22.933], [7.939, 8.419, 22.951], [2.029, 4.697, 20.804], [9.844, 0.444, 17.29], [6.183, 5.564, 24.951], [6.182, 0.318, 24.957], [0.518, 4.577, 18.49], [9.725, 9.772, 20.678], [7.828, 8.358, 17.29], [4.626, 8.869, 20.848], [4.456, 6.451, 16.693], [6.148, 7.308, 21.287], [4.436, 0.636, 23.136], [6.165, 6.115, 19.518], [7.935, 3.049, 20.791], [4.435, 9.671, 24.533], [0.935, 0.638, 23.137], [0.935, 4.418, 24.523], [6.349, 0.786, 18.334], [4.438, 8.416, 22.95], [2.646, 0.598, 19.246], [7.934, 4.416, 24.522], [7.098, 4.764, 20.536], [2.686, 0.321, 24.954], [6.19, 2.093, 21.383], [5.318, 1.857, 16.762], [4.476, 4.97, 20.384], [2.687, 7.007, 23.43], [9.682, 3.125, 24.896], [0.782, 1.705, 19.296], [3.357, 2.638, 18.987], [4.478, 2.994, 20.762], [0.965, 8.54, 20.743], [9.689, 8.377, 24.907], [7.916, 8.685, 20.845], [6.336, 9.814, 21.111], [5.795, 2.694, 19.062], [7.936, 5.892, 23.138], [9.685, 1.755, 23.425], [2.665, 7.269, 21.311], [9.687, 7.008, 23.431], [2.687, 5.565, 24.951], [4.378, 7.365, 19.373], [7.859, 9.757, 18.888], [9.742, 7.232, 21.164], [2.703, 1.977, 21.256], [2.687, 3.125, 24.889], [0.931, 3.165, 22.939], [9.687, 0.32, 24.958], [2.686, 1.754, 23.42], [7.935, 3.165, 22.936], [9.659, 4.37, 20.596], [9.685, 5.565, 24.951], [0.937, 5.89, 23.137], [6.904, 10.128, 16.641], [0.936, 8.415, 22.949], [0.771, 3.138, 20.794], [0.936, 9.672, 24.532], [6.186, 7.007, 23.43], [6.184, 3.123, 24.89], [9.634, 6.006, 19.322], [7.854, 7.271, 19.337], [5.486, 5.019, 17.984], [4.437, 5.89, 23.132], [2.686, 8.377, 24.903], [4.575, 3.352, 17.588], [8.624, 1.062, 11.656], [9.65, 7.586, 17.686], [9.792, 3.516, 16.491], [2.88, 5.991, 19.826], [1.121, 7.0, 19.307], [8.312, 8.172, 15.118], [10.33, 2.986, 10.876], [5.788, 3.198, 14.596], [2.724, 9.752, 20.813], [4.929, 0.236, 12.567], [4.718, 0.004, 19.262], [1.731, 7.831, 11.893], [9.726, 0.532, 19.099], [0.166, 9.646, 13.363], [4.919, 4.826, 13.238], [2.943, 0.284, 17.296], [1.198, 9.031, 15.155], [1.113, 6.081, 16.152], [7.34, 10.24, 14.615], [2.973, 5.398, 17.891], [1.204, 4.436, 16.787], [4.699, 4.429, 15.84], [1.056, 7.998, 17.234], [8.184, 1.738, 19.137], [6.025, 1.333, 14.055], [2.878, 9.799, 15.713], [9.278, 0.364, 14.456], [7.199, 3.504, 16.028], [0.692, 0.948, 12.461], [6.705, 5.156, 12.153], [2.724, 3.064, 16.58], [7.113, 3.603, 13.441], [4.32, 6.867, 14.779], [10.272, 1.702, 15.539], [9.667, 1.927, 21.331]]}, "structure_after_r2SCAN": {"cell_angstrom": [10.5, 10.5, 30.0], "elements": "Si O O O O O Si Si Si O O Si O O O O Si O Si O O Si Si O O O Si O O Si O O Si Si O Si O Si O O Si Si Si O O O O O Si O O O O O O O O O Si O O O Si O Si O Si O O O Si O Hf Hf Hf O O O O O O O O O O O O Hf Hf Hf O O Hf Hf Hf O Hf Hf O Hf Hf O O O O O Hf O O O Hf Hf O Hf O O O Hf O Hf O O O O O O O O Hf O O O O O O Hf Hf Hf O Hf O O O O Nb O O O Nb O O O Nb O In O O Nb In O O O O In O Nb O In O O Nb O O O In O O O In O", "tags": "111000101110100101011000000101000111100011001001010100101011011010010101222211222112211111121122212121211122111121112212211112222212212122211122111111111111111111111111111111111111", "positions_angstrom": [[1.314, 6.358, 12.469], [9.278, 5.056, 9.587], [3.724, 9.654, 11.496], [1.648, 9.165, 5.42], [3.771, 7.743, 5.042], [7.476, 1.032, 5.683], [9.008, 6.611, 13.948], [8.667, 5.42, 8.096], [4.232, 5.946, 13.136], [9.009, 5.293, 14.87], [6.343, 4.151, 10.253], [5.131, 8.196, 5.829], [1.637, 3.054, 14.306], [7.151, 5.95, 7.976], [3.136, 3.356, 6.985], [6.919, 9.564, 12.374], [9.757, 3.975, 6.074], [10.598, 6.885, 13.454], [4.71, 3.02, 6.957], [5.703, 1.195, 10.391], [1.466, 4.281, 9.2], [0.182, 9.459, 6.036], [2.316, 7.725, 5.738], [6.136, 0.165, 7.705], [9.752, 8.157, 5.699], [8.655, 4.036, 7.262], [6.038, 0.501, 6.146], [2.33, 0.611, 14.576], [9.465, 2.635, 5.269], [0.172, 4.407, 10.214], [4.958, 1.707, 6.019], [1.26, 6.576, 5.319], [10.224, 6.617, 5.884], [3.442, 8.118, 11.24], [3.522, 7.78, 16.497], [6.17, 2.709, 9.686], [8.769, 4.722, 17.474], [5.891, 5.716, 6.987], [1.317, 1.88, 8.287], [0.708, 3.971, 6.791], [6.766, 0.493, 9.168], [8.852, 4.114, 15.99], [0.189, 0.71, 8.446], [9.818, 6.382, 7.455], [7.486, 1.965, 9.077], [0.458, 9.828, 7.612], [9.933, 0.17, 5.32], [4.242, 2.133, 13.528], [9.016, 1.282, 6.036], [8.1, 6.561, 12.636], [6.062, 6.858, 5.813], [10.558, 0.459, 10.002], [9.345, 1.273, 7.657], [4.539, 5.926, 7.879], [3.499, 7.681, 9.682], [2.402, 7.455, 7.349], [9.447, 8.932, 11.692], [9.585, 5.311, 5.146], [10.156, 1.398, 11.277], [2.616, 5.63, 13.098], [4.741, 8.423, 7.4], [4.462, 7.063, 11.957], [2.963, 2.113, 14.507], [5.104, 2.772, 8.502], [8.195, 9.872, 11.393], [5.697, 9.625, 5.323], [1.774, 3.389, 7.856], [0.637, 5.409, 11.381], [5.662, 4.224, 6.388], [1.469, 9.183, 18.507], [3.788, 7.325, 8.155], [7.571, 9.781, 9.844], [4.88, 3.944, 24.124], [8.38, 9.197, 24.142], [6.63, 1.28, 23.027], [8.38, 0.165, 22.75], [6.573, 6.89, 16.987], [4.826, 9.664, 14.347], [6.632, 7.902, 24.511], [4.881, 2.691, 22.539], [8.384, 7.946, 22.557], [2.55, 4.131, 20.333], [10.33, 0.071, 16.873], [6.628, 5.092, 24.557], [6.627, -0.154, 24.563], [0.862, 4.205, 17.918], [10.202, 9.298, 20.316], [8.235, 7.947, 16.994], [5.059, 8.399, 20.454], [4.841, 6.077, 16.404], [6.56, 6.84, 20.878], [4.88, 0.164, 22.742], [6.617, 5.678, 19.101], [8.41, 2.618, 20.396], [4.879, 9.198, 24.139], [1.38, 0.165, 22.743], [1.38, 3.946, 24.13], [6.768, 0.392, 18.075], [4.882, 7.944, 22.556], [3.056, 0.146, 18.906], [8.378, 3.944, 24.128], [7.779, 4.416, 20.006], [3.13, -0.152, 24.56], [6.641, 1.696, 20.986], [5.781, 1.414, 16.482], [4.976, 4.554, 20.015], [3.132, 6.534, 23.036], [10.126, 2.652, 24.503], [1.226, 1.25, 18.932], [3.773, 2.21, 18.575], [4.892, 2.579, 20.365], [1.378, 8.067, 20.349], [10.133, 7.904, 24.513], [8.404, 8.256, 20.469], [6.778, 9.354, 20.683], [6.193, 2.311, 18.726], [8.38, 5.42, 22.744], [10.129, 1.283, 23.031], [3.106, 6.76, 20.927], [10.131, 6.535, 23.038], [3.132, 5.093, 24.557], [4.772, 6.899, 18.939], [8.374, 9.369, 18.553], [10.157, 6.748, 20.786], [3.158, 1.465, 20.855], [3.131, 2.653, 24.495], [1.375, 2.692, 22.545], [10.131, -0.152, 24.564], [3.13, 1.281, 23.026], [8.379, 2.692, 22.542], [10.212, 3.868, 20.152], [10.13, 5.093, 24.557], [1.382, 5.417, 22.743], [7.207, 9.699, 16.436], [1.38, 7.943, 22.556], [1.24, 2.611, 20.452], [1.38, 9.199, 24.138], [6.631, 6.535, 23.036], [6.629, 2.65, 24.496], [10.014, 5.511, 18.928], [8.294, 6.885, 18.941], [5.881, 4.563, 17.592], [4.881, 5.417, 22.739], [3.13, 7.905, 24.51], [4.982, 2.908, 17.186], [8.613, 0.965, 11.573], [10.064, 7.143, 17.271], [10.215, 3.175, 15.855], [3.307, 5.535, 19.427], [1.545, 6.52, 18.93], [8.527, 7.861, 14.886], [10.295, 2.968, 10.864], [6.264, 3.071, 14.132], [3.136, 9.248, 20.433], [5.093, 0.309, 12.472], [5.107, -0.425, 18.933], [1.896, 7.793, 11.852], [10.161, 0.078, 18.62], [0.35, 9.273, 13.162], [5.206, 4.684, 12.832], [3.344, -0.05, 16.922], [1.636, 8.689, 14.81], [1.577, 5.711, 15.683], [7.421, 9.891, 14.413], [3.371, 4.952, 17.48], [1.641, 4.055, 16.288], [5.091, 4.08, 15.407], [1.45, 7.61, 16.82], [8.628, 1.354, 18.734], [6.561, 1.244, 13.786], [3.339, 9.453, 15.394], [9.448, -0.124, 14.327], [7.595, 3.194, 15.566], [0.584, 0.953, 12.528], [7.004, 5.176, 11.799], [3.181, 2.644, 16.084], [7.541, 3.57, 12.95], [4.699, 6.599, 14.516], [10.637, 1.468, 14.653], [10.089, 1.468, 20.96]]}, "run_times": ["melt and quench of 2 cells with the learned potential PET-MAD, 64 runs (180 atoms): 2,372 to 5,645 s each on 4 vCPUs (AMD EPYC, Intel Xeon).", "r²SCAN relaxation, 128 runs (180 atoms): 135 to 1,018 s each on 16 vCPUs (AMD EPYC, Intel Xeon).", "HSE06 single point, 4 runs (180 atoms): 771 to 895 s each on 16 vCPUs (AMD EPYC)."]}